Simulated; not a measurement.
{"formula": "Ca2Ru3O8", "space_group": "C2/m", "property": "infrared spectrum", "method": {"name": "r²SCAN, from the harmonic vibrations at Γ and the Born charges, with those charges from Berry phases, and with the electronic permittivity in HSE06", "program": "dft", "known_error": "In our tests of r²SCAN on 200 measured infrared and Raman lines of 41 crystals, half of the frequencies were within 1.6% and nine in ten within 7%, soft ones worst, but no intensity was compared with a measurement; none of those tests was on a magnet."}, "notes": ["In our tests HSE06's electronic permittivity was 5% below the measured one in MnO, and 7 to 25% below PBEsol+U's in four oxides.", "By symmetry, the optical modes are 10Ag + 8Bg, seen in Raman spectra alone; and 7Au + 11Bu, seen in infrared spectra alone.", "Only a few kinds of bond are examined in naming a mode's motion, so it may also stretch others.", "The magnetic order has less symmetry than the atoms, and the modes are averaged over its domains, so any splitting that it causes is left out.", "The lines are at their harmonic, transverse frequencies. Stability away from Γ wasn't calculated. Intensities are areas, averaged over directions and for a mole of the formula as it's written. A relative one has the largest as 100, and is null where symmetry forbids the line. Brackets give the direction of the field that is absorbed. Only the main shares of the kinetic energy are given.", "The remaining notes are on the crystal's structure and ground state.", "r²SCAN can choose the wrong magnetic order, or give one to a crystal that really has none."], "caution": "The crystal's structure or ground state is in some doubt; see the notes after the results.", "values": {"infrared_active_lines": 18, "strongest_line_cm-1": 532, "its_intensity_km_per_mol": 2044, "total_intensity_km_per_mol": 12831, "highest_polar_longitudinal_frequency_cm-1": 708, "lines": [{"frequency_cm-1": 133, "symmetry": "Bg", "relative_intensity": null, "raman_active": true, "kinetic_energy": "Ru 74%"}, {"frequency_cm-1": 147, "symmetry": "Au (∥ b)", "relative_intensity": 0, "raman_active": false, "kinetic_energy": "Ru 60%, Ca 27%"}, {"frequency_cm-1": 168, "symmetry": "Bu (⊥ b)", "relative_intensity": 0, "raman_active": false, "kinetic_energy": "Ru 69%, O 20%"}, {"frequency_cm-1": 186, "symmetry": "Bg", "relative_intensity": null, "raman_active": true, "kinetic_energy": "Ru 80%, O 18%"}, {"frequency_cm-1": 194, "symmetry": "Bu (⊥ b)", "relative_intensity": 9, "raman_active": false, "kinetic_energy": "Ca 43%, Ru 43%"}, {"frequency_cm-1": 203, "symmetry": "Ag", "relative_intensity": null, "raman_active": true, "kinetic_energy": "Ca 87%"}, {"frequency_cm-1": 213, "symmetry": "Ag", "relative_intensity": null, "raman_active": true, "kinetic_energy": "Ca 89%"}, {"frequency_cm-1": 215, "symmetry": "Bu (⊥ b)", "relative_intensity": 36, "raman_active": false, "kinetic_energy": "Ru 52%, Ca 33%"}, {"frequency_cm-1": 216, "symmetry": "Au (∥ b)", "relative_intensity": 6, "raman_active": false, "kinetic_energy": "Ca 46%, Ru 44%"}, {"frequency_cm-1": 224, "symmetry": "Bu (⊥ b)", "relative_intensity": 27, "raman_active": false, "kinetic_energy": "O 48%, Ca 33%, Ru 19%"}, {"frequency_cm-1": 248, "symmetry": "Ag", "relative_intensity": null, "raman_active": true, "kinetic_energy": "O 87%"}, {"frequency_cm-1": 249, "symmetry": "Bg", "relative_intensity": null, "raman_active": true, "kinetic_energy": "Ca 68%, O 29%"}, {"frequency_cm-1": 289, "symmetry": "Bu (⊥ b)", "relative_intensity": 40, "raman_active": false, "kinetic_energy": "Ca 43%, O 43%"}, {"frequency_cm-1": 297, "symmetry": "Bg", "relative_intensity": null, "raman_active": true, "kinetic_energy": "O 69%, Ca 17%"}, {"frequency_cm-1": 334, "symmetry": "Au (∥ b)", "relative_intensity": 5, "raman_active": false, "kinetic_energy": "O 89%"}, {"frequency_cm-1": 342, "symmetry": "Bg", "relative_intensity": null, "raman_active": true, "kinetic_energy": "O 88%", "motion": "stretches Ru–O"}, {"frequency_cm-1": 356, "symmetry": "Ag", "relative_intensity": null, "raman_active": true, "kinetic_energy": "Ru 59%, O 31%"}, {"frequency_cm-1": 388, "symmetry": "Bu (⊥ b)", "relative_intensity": 37, "raman_active": false, "kinetic_energy": "O 73%, Ru 23%"}, {"frequency_cm-1": 395, "symmetry": "Ag", "relative_intensity": null, "raman_active": true, "kinetic_energy": "O 74%, Ru 26%"}, {"frequency_cm-1": 406, "symmetry": "Bg", "relative_intensity": null, "raman_active": true, "kinetic_energy": "O 95%", "motion": "stretches Ru–O"}, {"frequency_cm-1": 438, "symmetry": "Au (∥ b)", "relative_intensity": 79, "raman_active": false, "kinetic_energy": "O 92%", "motion": "stretches Ru–O"}, {"frequency_cm-1": 447, "symmetry": "Bu (⊥ b)", "relative_intensity": 21, "raman_active": false, "kinetic_energy": "O 88%", "motion": "stretches Ru–O"}, {"frequency_cm-1": 450, "symmetry": "Ag", "relative_intensity": null, "raman_active": true, "kinetic_energy": "O 99%", "motion": "stretches Ru–O"}, {"frequency_cm-1": 462, "symmetry": "Bu (⊥ b)", "relative_intensity": 54, "raman_active": false, "kinetic_energy": "O 96%", "motion": "stretches Ru–O"}, {"frequency_cm-1": 476, "symmetry": "Au (∥ b)", "relative_intensity": 67, "raman_active": false, "kinetic_energy": "O 84%, Ru 16%", "motion": "stretches Ru–O"}, {"frequency_cm-1": 521, "symmetry": "Ag", "relative_intensity": null, "raman_active": true, "kinetic_energy": "O 94%", "motion": "stretches Ru–O"}, {"frequency_cm-1": 524, "symmetry": "Bg", "relative_intensity": null, "raman_active": true, "kinetic_energy": "O 94%", "motion": "stretches Ru–O"}, {"frequency_cm-1": 532, "symmetry": "Bu (⊥ b)", "relative_intensity": 100, "raman_active": false, "kinetic_energy": "O 78%, Ru 22%", "motion": "stretches Ru–O"}, {"frequency_cm-1": 547, "symmetry": "Au (∥ b)", "relative_intensity": 41, "raman_active": false, "kinetic_energy": "O 95%", "motion": "stretches Ru–O"}, {"frequency_cm-1": 552, "symmetry": "Bg", "relative_intensity": null, "raman_active": true, "kinetic_energy": "O 93%", "motion": "stretches Ru–O"}, {"frequency_cm-1": 555, "symmetry": "Au (∥ b)", "relative_intensity": 50, "raman_active": false, "kinetic_energy": "O 91%", "motion": "stretches Ru–O"}, {"frequency_cm-1": 566, "symmetry": "Bu (⊥ b)", "relative_intensity": 7, "raman_active": false, "kinetic_energy": "O 88%", "motion": "stretches Ru–O"}, {"frequency_cm-1": 570, "symmetry": "Ag", "relative_intensity": null, "raman_active": true, "kinetic_energy": "O 99%", "motion": "stretches Ru–O"}, {"frequency_cm-1": 572, "symmetry": "Bu (⊥ b)", "relative_intensity": 47, "raman_active": false, "kinetic_energy": "O 87%", "motion": "stretches Ru–O"}, {"frequency_cm-1": 602, "symmetry": "Ag", "relative_intensity": null, "raman_active": true, "kinetic_energy": "O 99%", "motion": "stretches Ru–O"}, {"frequency_cm-1": 636, "symmetry": "Ag", "relative_intensity": null, "raman_active": true, "kinetic_energy": "O 99%", "motion": "stretches Ru–O"}]}, "structure": {"cell": {"a": 11.111, "b": 6.291, "c": 5.067, "beta": 110.21}, "sites": [["Ca", "4i", 0.2776, 0, 0.8402], ["Ru", "2a", 0, 0, 0], ["Ru", "4h", 0, 0.258, 0.5], ["O", "4i", 0.0982, 0, 0.4168], ["O", "4i", 0.4013, 0, 0.5588], ["O", "8j", 0.1086, 0.2183, 0.9]], "relaxed_in": "r²SCAN", "starting_structure": "a calculated one from the Alexandria database"}, "ground_state": {"method": "r²SCAN", "program": "dft", "energy_above_hull_meV_per_atom": 35, "magnetic_order": "antiferromagnetic"}, "notes_on_the_results": {"notes": ["The Born charges, as means over directions and each element's atoms, are 2.72 for Ca, 4.14 for Ru and −2.23 for O. A line's dipole needn't follow from the mean Born charges, since their principal values run from 2.16 to 3.57 for Ca, from 1.32 to 6.12 for Ru and from −4.21 to −0.92 for O.", "The remaining notes are on the crystal's structure and ground state.", "Without a U, the gap in r²SCAN of a compound with moments on an open d shell can be several times too narrow.", "The ground state leaves out spin–orbit coupling, which is strong on Ru, and can change or remove the moments, and with them the order and any gap."]}, "run_times": {"this_property": ["r²SCAN finite-difference Γ-point phonons with their ground state (26 atoms, 140 k-points, spin-polarised): 21 min on 16 vCPUs (AMD EPYC).", "r²SCAN single point with Berry-phase polarisation, 40 runs (26 atoms, 192 k-points, spin-polarised): 37 s to 2.1 min each on 16 vCPUs, summing to 65 min.", "HSE06 single point (26 atoms, 24 k-points, spin-polarised): 58 s on 16 vCPUs (AMD EPYC).", "HSE06 DFPT permittivity and Born charges with their ground state (26 atoms, 24 k-points, further k-points of its own for the field's response, spin-polarised): 9.7 min on 32 vCPUs (AMD EPYC).", "Together these used 28 vCPU-hours."]}}